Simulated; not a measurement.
{"formula": "ZrSn2O6", "space_group": "P-31m", "property": "infrared spectrum", "method": {"name": "r²SCAN, from the harmonic vibrations at Γ and the Born charges", "program": "dft", "known_error": "In our tests of r²SCAN on 200 measured infrared and Raman lines of 41 crystals, half of the frequencies were within 1.6% and nine in ten within 7%, soft ones worst, but no intensity was compared with a measurement."}, "notes": ["By symmetry, the optical modes are 2A1g + 4Eg, seen in Raman spectra alone; 3A2u + 4Eu, seen in infrared spectra alone; and A1u + 2A2g, seen in neither.", "Only a few kinds of bond are examined in naming a mode's motion, so it may also stretch others.", "The lines are at their harmonic, transverse frequencies. Stability away from Γ wasn't calculated. Intensities are areas, averaged over directions and for a mole of the formula as it's written. A relative one has the largest as 100, and is null where symmetry forbids the line. Brackets give the direction of the field that is absorbed. Only the main shares of the kinetic energy are given.", "The values leave out spin–orbit coupling.", "The remaining notes are on the crystal's structure and ground state.", "The gap in r²SCAN is typically 20 to 30% too narrow, by our tests."], "structure": {"cell": {"a": 5.266, "c": 4.579}, "sites": [["Zr", "1a", 0, 0, 0], ["Sn", "2d", "1/3", "2/3", 0.5], ["O", "6k", 0.3358, 0, 0.2594]], "relaxed_in": "r²SCAN", "starting_structure": "a calculated one from the Alexandria database"}, "values": {"infrared_active_lines": 7, "strongest_line_cm-1": 463, "its_intensity_km_per_mol": 3362, "total_intensity_km_per_mol": 9431, "highest_polar_longitudinal_frequency_cm-1": 712, "lines": [{"frequency_cm-1": 106, "symmetry": "A2g", "relative_intensity": null, "raman_active": false, "kinetic_energy": "Sn 94%"}, {"frequency_cm-1": 202, "symmetry": "A2u (∥ c)", "relative_intensity": 23, "raman_active": false, "kinetic_energy": "Zr 58%, O 41%"}, {"frequency_cm-1": 220, "symmetry": "Eu (⊥ c)", "relative_intensity": 25, "raman_active": false, "kinetic_energy": "Zr 78%, Sn 16%"}, {"frequency_cm-1": 254, "symmetry": "Eg", "relative_intensity": null, "raman_active": true, "kinetic_energy": "Sn 62%, O 38%"}, {"frequency_cm-1": 290, "symmetry": "Eu (⊥ c)", "relative_intensity": 59, "raman_active": false, "kinetic_energy": "O 82%, Sn 18%"}, {"frequency_cm-1": 315, "symmetry": "A2u (∥ c)", "relative_intensity": 0, "raman_active": false, "kinetic_energy": "O 51%, Sn 28%, Zr 21%"}, {"frequency_cm-1": 320, "symmetry": "Eg", "relative_intensity": null, "raman_active": true, "kinetic_energy": "O 64%, Sn 36%"}, {"frequency_cm-1": 416, "symmetry": "A1g", "relative_intensity": null, "raman_active": true, "kinetic_energy": "O 100%"}, {"frequency_cm-1": 432, "symmetry": "A2u (∥ c)", "relative_intensity": 70, "raman_active": false, "kinetic_energy": "O 86%", "motion": "stretches Sn–O and Zr–O"}, {"frequency_cm-1": 463, "symmetry": "Eu (⊥ c)", "relative_intensity": 100, "raman_active": false, "kinetic_energy": "O 91%", "motion": "stretches Sn–O"}, {"frequency_cm-1": 466, "symmetry": "Eg", "relative_intensity": null, "raman_active": true, "kinetic_energy": "O 100%", "motion": "stretches Sn–O"}, {"frequency_cm-1": 490, "symmetry": "Eu (⊥ c)", "relative_intensity": 2, "raman_active": false, "kinetic_energy": "O 98%", "motion": "stretches Sn–O"}, {"frequency_cm-1": 497, "symmetry": "A2g", "relative_intensity": null, "raman_active": false, "kinetic_energy": "O 94%", "motion": "stretches Sn–O"}, {"frequency_cm-1": 581, "symmetry": "A1u", "relative_intensity": null, "raman_active": false, "kinetic_energy": "O 100%", "motion": "stretches Sn–O"}, {"frequency_cm-1": 600, "symmetry": "Eg", "relative_intensity": null, "raman_active": true, "kinetic_energy": "O 98%", "motion": "stretches Sn–O and Zr–O"}, {"frequency_cm-1": 715, "symmetry": "A1g", "relative_intensity": null, "raman_active": true, "kinetic_energy": "O 100%", "motion": "stretches Zr–O and Sn–O"}]}, "ground_state": {"method": "r²SCAN", "program": "dft", "energy_above_hull_meV_per_atom": 99, "magnetic_order": "none"}, "notes_on_the_results": {"notes": ["The Born charges, as means over directions and each element's atoms, are 5.85 for Zr, 4.29 for Sn and −2.40 for O. A line's dipole needn't follow from the mean Born charges, since their principal values run from −3.74 to −1.36 for O."]}, "run_times": {"this_property": ["r²SCAN DFPT Γ-point phonons, permittivity and Born charges with their ground state (9 atoms, 96 k-points, further k-points of its own for the field's response): 20 s on 16 vCPUs (AMD EPYC)."]}}